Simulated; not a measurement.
{"formula": "CsGaAsH", "space_group": "P3m1", "property": "band gap", "method": {"name": "HSE06, without phonons or spin–orbit coupling, but for the values that name the coupling", "program": "dft", "known_error": "In our tests on 150 semiconductors to which it gave 1 to 4 eV, HSE06 missed the measured gap by 0.3 eV on average, and was up to about 1 eV too narrow in ionic ones."}, "notes": ["In our tests on 16 gaps under 4 eV, HSE06 with the coupling was 0.2 eV narrower than measured on average, and it can be 1 eV narrower in an ionic crystal."], "values": {"band_gap_eV": 1.74, "gap_type": "direct", "valence_top_at": "A", "conduction_bottom_at": "A", "least_direct_gap_eV": 1.74, "band_gap_with_spin_orbit_eV": 1.64}, "structure": {"cell": {"a": 4.12, "c": 6.543}, "sites": [["Cs", "1a", 0, 0, 0], ["Ga", "1b", "1/3", "2/3", 0.4609], ["As", "1c", "2/3", "1/3", 0.5793], ["H", "1b", "1/3", "2/3", 0.2141]], "relaxed_in": "r²SCAN+rVV10", "starting_structure": "a calculated one from the Alexandria database"}, "ground_state": {"method": "r²SCAN+rVV10", "program": "dft", "energy_above_hull_meV_per_atom": 0, "band_gap_eV": 1.35, "magnetic_order": "none"}, "notes_on_the_results": {"notes": ["The gap with spin–orbit coupling is HSE06's, less the 0.10 eV that the coupling takes from the gap in r²SCAN on this structure."]}, "run_times": {"this_property": ["HSE06 single point with band energies (4 atoms, 196 k-points, bands at 4 k-points): 9 s on 16 vCPUs (AMD EPYC).", "r²SCAN single point, 2 runs (4 atoms): 3 s (144 k-points) and 4 s (450 k-points) on 4 vCPUs (AMD EPYC).", "r²SCAN single point with band energies, 2 runs (4 atoms, 144 k-points): 3 s (bands at 15 k-points) and 5 s (bands at 103 k-points) on 4 vCPUs (AMD EPYC).", "r²SCAN+SOC single point with band energies (4 atoms, 144 k-points, with a search for the band edges over many further k-points): 4 s on 16 vCPUs (AMD EPYC).", "Together these used 4.5 vCPU-minutes.", "Of these, the runs added for a study of the band edges with spin–orbit coupling (methods run: r²SCAN, r²SCAN+SOC) used 2.1 vCPU-minutes.", "A calculation may also rest on runs that weren't added for it."]}}